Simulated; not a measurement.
{"formula": "Li3PtIn3O8", "space_group": "R-3m", "property": "Bader charges", "method": {"name": "r²SCAN, with Bader's analysis of the density", "program": "our DFT code", "known_error": "In our tests on over 100 crystals, our DFT code's and VASP's mean charges of an element differed by 0.01 e in the median, and by about 0.3 e at most, in perchlorates, where our DFT code's match a calculation with all the electrons."}, "notes": ["Sites are numbered by element in the order of the structure's list, and are given only where an element's atoms differ by 0.05 e or more.", "A Bader charge is not an oxidation state: in a salt it's usually smaller, and in an alloy it also counts how the atoms share the space.", "Our own script averages the atoms' charges, and gives any maximum of the density on a bond between two like atoms of a non-metal or metalloid to those atoms.", "The values leave out spin–orbit coupling.", "The remaining notes are on the crystal's structure and ground state.", "In our tests on compounds of Rh, Ir, Pd, Pt or Au with oxygen or a halogen, the gap in r²SCAN was typically 30 to 50% narrower than HSE06's, which may itself be too wide.", "With spin–orbit coupling a gap in r²SCAN is usually too narrow, so it needn't be nearer the real one than the gap without."], "structure": {"cell": {"a": 6.354, "c": 14.679}, "sites": [["Li", "9d", 0.5, 0, 0.5], ["Pt", "3a", 0, 0, 0], ["In", "9e", 0.5, 0, 0], ["O", "6c", 0, 0, 0.2539], ["O", "18h", 0.1545, 0.8455, 0.0754]], "relaxed_in": "r²SCAN", "starting_structure": "a calculated one from the Alexandria database"}, "values": {"mean_charges_e": {"Li": 0.91, "Pt": 1.51, "In": 1.89, "O": -1.24}, "charges_of_unlike_sites_e": {"O1": -1.38, "O2": -1.19}, "mean_basin_volumes_Å3": {"Li": 3.3, "Pt": 12.3, "In": 11.8, "O": 14.1}}, "ground_state": {"method": "r²SCAN", "program": "our DFT code", "energy_above_hull_meV_per_atom": 35, "magnetic_order": "none"}, "run_times": {"this_property": ["Our DFT code, r²SCAN single point with Bader charges (15 atoms, 6×6×6 k-mesh): 14 s on 4 vCPUs (Intel Xeon)."]}}